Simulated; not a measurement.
{"formula": "Pd5In2Sn", "space_group": "I4/mmm", "property": "plasma frequency and Fermi velocity", "method": {"name": "r²SCAN", "program": "The DFT code and BoltzTraP2 26.3.1", "known_error": "In our tests on 28 metals, its plasma frequencies missed the measured ones by 13% in the median and were mostly too high, most of all in the magnets Fe and FeSn, at 1.7 and 2.6 times the measured."}, "notes": ["BoltzTraP2 interpolated the bands from 338 irreducible k-points. The sums over the Fermi surface are at 300 K, without spin–orbit coupling. The plasma frequency is Drude's, unscreened. All electrons are taken to have one mean free path λ, which isn't calculated. Correlations that make electrons heavier are left out."], "values": {"plasma_frequency_eV": 6.28, "rms_fermi_velocity_1e5_m_per_s": 8.07, "resistivity_times_mean_free_path_1e-16_ohm_m2": 10.2, "lowest_plasma_frequency_eV": 5.76, "highest_plasma_frequency_eV": 6.53, "resistivity_times_mean_free_path_along_best_axis_1e-16_ohm_m2": 9.62, "resistivity_times_mean_free_path_along_worst_axis_1e-16_ohm_m2": 11.8}, "structure": {"cell": {"a": 4.615, "c": 12.628}, "sites": [["Pd", "2a", 0, 0, 0], ["Pd", "8g", 0, 0.5, 0.1249], ["In", "4e", 0, 0, 0.2403], ["Sn", "2b", 0, 0, 0.5]], "relaxed_in": "r²SCAN", "starting_structure": "a calculated one from the Alexandria database"}, "ground_state": {"method": "r²SCAN", "program": "dft", "energy_above_hull_meV_per_atom": 68, "magnetic_order": "none"}, "notes_on_the_results": {"notes": ["The plasma frequency is 6.53 eV in the ab plane and 5.76 along c, with a root mean square of 6.28. On their own k-mesh, these sums have 0.39 states per eV and atom at the Fermi level.", "The resistivity times λ is 9.62 × 10⁻¹⁶ Ω m² in the ab plane and 11.8 along c, with a harmonic mean of 10.2."]}, "run_times": {"this_property": ["r²SCAN single point with band energies, 2 runs (8 atoms, 400 k-points): 15 s (bands at 65 k-points) and 20 s (bands at 153 k-points) on 4 vCPUs (AMD EPYC).", "r²SCAN single point with band energies, 3 runs (8 atoms, 400 k-points): from 11 s (bands at 338 k-points) to 14 s (bands at 320 k-points) on 16 vCPUs (AMD EPYC), summing to 39 s.", "BoltzTraP2, band interpolation and Boltzmann transport, 3 runs (8 atoms, 5 bands): from 14 s (65 irreducible k-points) to 14 s (338 irreducible k-points) on 4 vCPUs (AMD EPYC), summing to 42 s.", "Together these used 16 vCPU-minutes."]}}